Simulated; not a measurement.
{"formula": "SrLu2S4", "space_group": "Pnma", "property": "band gap", "method": {"name": "HSE06, without phonons or spin–orbit coupling, but for the values that name the coupling", "program": "dft", "known_error": "In our tests on 150 semiconductors to which it gave 1 to 4 eV, HSE06 missed the measured gap by 0.3 eV on average, and was up to about 1 eV too narrow in ionic ones."}, "structure": {"cell": {"a": 11.923, "b": 3.907, "c": 14.097}, "sites": [["Sr", "4c", 0.2404, 0.25, 0.1637], ["Lu", "4c", 0.0625, 0.25, 0.3894], ["Lu", "4c", 0.0824, 0.25, 0.9006], ["S", "4c", 0.0877, 0.25, 0.5763], ["S", "4c", 0.2951, 0.25, 0.8323], ["S", "4c", 0.374, 0.25, 0.528], ["S", "4c", 0.4733, 0.25, 0.2842]], "relaxed_in": "r²SCAN", "starting_structure": "a calculated one from the Materials Project"}, "values": {"band_gap_eV": 2.71, "gap_type": "direct", "valence_top_at": "Γ", "conduction_bottom_at": "Γ", "least_direct_gap_eV": 2.71, "band_gap_with_spin_orbit_eV": 2.7}, "ground_state": {"method": "r²SCAN", "program": "dft", "energy_above_hull_meV_per_atom": 0, "band_gap_eV": 2.14, "magnetic_order": "none"}, "notes_on_the_results": {"notes": ["The gap with spin–orbit coupling is HSE06's, less the 0.01 eV that the coupling takes from the gap in r²SCAN on this structure."]}, "run_times": {"this_property": ["HSE06 single point with band energies (28 atoms, 24 k-points, bands at 2 k-points): 45 s on 32 vCPUs (AMD EPYC).", "r²SCAN+SOC single point with band energies (28 atoms, 20 k-points, with a search for the band edges over many further k-points): 43 s on 16 vCPUs (AMD EPYC).", "Together these used 35 vCPU-minutes.", "Of these, the runs added for a study of the band edges with spin–orbit coupling (methods run: r²SCAN+SOC) used 11 vCPU-minutes.", "A calculation may also rest on runs that weren't added for it."]}}